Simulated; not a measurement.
{"formula": "NbWMo", "space_group": "I4mm", "property": "orbital make-up of the electronic states", "method": {"name": "r²SCAN, with Löwdin's projections of the states", "program": "our DFT code", "known_error": "In our tests on 61 crystals, our DFT code and VASP agreed within 0.05 eV on a centre and 1 point on a share nine times in ten, but another choice of orbitals often changes a share by 10 to 60% of itself, and typically moves a centre by 0.1 eV, or by 0.3 for an early metal's d and 0.7 for a metal's p."}, "notes": ["Our DFT code projects the states on free atoms' orbitals, made orthogonal by Löwdin's method, and our own script averages over energy, so counts and shares are approximate.", "A shell's centre is the mean energy of the middle 80% of its filled states, over all its element's atoms, and its marks are the means around their 10% and 90% points. Its count includes its share of the bonds, so a formally empty shell has one too.", "Energies are from the Fermi level, and states are counted down to −17 eV. A shell may have gaps between its marks, so its centre is a mean and needn't be a level. Weight in a distant band can pull a mark far out, and the centre too.", "Densities of states are of both spins, and are converged to about 5%, except beside narrow peaks and in dips. Those at the Fermi level are averaged over about 0.1 eV, so beside a steep edge they take in its tail.", "The rest of the states lies in shells that aren't named, such as most elements' outer s, or in no orbital, as between the atoms. Most metals' empty p shells aren't projected on, so their neighbours' counts and shares take in part of that weight.", "These states are calculated without spin–orbit coupling, which would split W 5d."], "values": {"filled_shells": {"Nb 4d": {"electrons_per_atom": 4.2, "centre_eV": -2.38, "lower_mark_eV": -4.4, "upper_mark_eV": -0.8}, "W 5d": {"electrons_per_atom": 4.9, "centre_eV": -2.51, "lower_mark_eV": -4.3, "upper_mark_eV": -0.9}, "Mo 4d": {"electrons_per_atom": 5.2, "centre_eV": -2.46, "lower_mark_eV": -4.4, "upper_mark_eV": -0.9}}, "states_at_the_fermi_level_per_eV_per_atom": 0.37, "mean_states_per_eV_per_atom_in_ranges_from_the_fermi_level": {"−1.5 to 0 eV": 1.02, "−0.3 to 0 eV": 0.39, "0 to 0.3 eV": 0.41, "0 to 1.5 eV": 0.57}, "shares_at_the_fermi_level_percent": {"Nb 4d": 29, "W 5d": 24, "Mo 4d": 24, "the rest": 23}, "states_at_the_fermi_level_per_eV_per_atom_of_its_element": {"Nb 4d": 0.31, "W 5d": 0.27, "Mo 4d": 0.26}}, "structure": {"cell": {"a": 3.196, "c": 9.654}, "sites": [["Nb", "2a", 0, 0, 0], ["W", "2a", 0, 0, 0.328], ["Mo", "2a", 0, 0, 0.6692]], "relaxed_in": "r²SCAN", "starting_structure": "a calculated one from the Alexandria database"}, "ground_state": {"method": "r²SCAN", "program": "our DFT code", "energy_above_hull_meV_per_atom": 14, "magnetic_order": "none"}, "notes_on_the_results": {"notes": ["Within 1.5 eV of the Fermi level the density of states, per eV and atom and averaged over about 0.1 eV, is highest (1.61) at −1.10 eV. It stays above half of that from −2.93 to −0.58 eV, which reaches beyond those 1.5 eV. Within 1.5 eV of the Fermi level it is lowest (0.37) at the Fermi level."]}, "run_times": {"this_property": ["Our DFT code, r²SCAN single point with density of states (3 atoms, 12×12×12 k-mesh, 22×22×22 k-mesh for the density of states): 34 s on 4 vCPUs (AMD EPYC)."]}}